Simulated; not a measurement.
{"what": "Modifying a surface, as before an etch: H replaced by Cl, on diamond(111), with one H on each top C atom", "coverage": "4 exchanges in the cell, which is 4.6 per nm², or 1/4 for each (1×1) cell of the unreconstructed face", "series": "The coverage changes, through 1, 4, 8, 12 and 16 in the cell.", "method": "Plane-wave PAW DFT in our DFT code, with a smooth cutoff centred on 570 eV, a Γ-centred 3×3 mesh, a dipole correction, and Gaussian smearing of 0.02 eV, extrapolated to zero. Slabs and gases were relaxed in r²SCAN+rVV10. RPBE, rev-vdW-DF2 and HSE06 are single points on the r²SCAN+rVV10 structures and lattice, and of those only rev-vdW-DF2 has dispersion. The cell keeps the untreated lattice, so a modified layer can be strained. Energies have no zero-point, thermal or spin–orbit terms, and none is a barrier. Each slab's energy had a search for lower electronic states, spin-polarised ones included (a lighter one in HSE06). Each gas is the lowest of a few shapes, in each functional's own lowest spin, which needn't be the measured ground state.", "starting_surface": "C₉₆H₃₂, over 87.7 Å². The slab was cut from the bulk crystal, with 3 bilayers and an H-capped back. The lowest bilayer and its H are held.", "search": "Basin hopping with short anneals, on the learned potentials PET-MAD-XS and PET-MAD-S (1.6), which have no spin, tried 8,537 structures, with the added atoms on the surface, in its bonds and beneath it. The lowest structures at a lower coverage (repeated at other sites) and with other added elements were also tried here, first on a learned potential. The surface's own atoms could move, but none was added or lost beyond the exchange, which fixes only the net composition. A structure didn't count if a molecule had come off (but for a hydride that hydrogen bonds hold), if two like added atoms had bonded, if one lay among the held atoms, or if it stood over 6 Å above the starting top. DFT calculated 7 of them and relaxed 1, with PET-MAD-S choosing the optimiser's steps. The lowest in this cell needn't be the real surface's form, nor one that it can reach.", "known_errors": "This kind's check against measurements passed for structures, and missed for energies and levels. In r²SCAN+rVV10, 25 bond lengths of adatoms on metals, Si and Ge were off by a mean 1.3% (0.03 Å), and the commonest site was right in all 30 layers, though for I on Ni(100) the lowest structure was a rebuilt one, and not the measured overlayer. It overbound H, O, Cl and I on metals by a mean 12% of the bond to the free atom (0.41 eV in 14 cases, against a mark of 8%), and by 28% in the four with a halogen. On those 14, rev-vdW-DF2 erred by 12% and RPBE by 5%. They take the lowest calculated coverage, which can be below the measured one. In r²SCAN+rVV10, eight changes of a work function, ionisation energy or electron affinity were off by a mean 38% (0.51 eV, against a mark of 25%), and 11 of 12 measured signs were right. The largest error was 87% (2.6 eV), for O on diamond, where the search found a rebuilt layer that the real surface needn't have. No binding energy was checked on a semiconductor. Against nine measured enthalpies of reactions among main-group gases, the bare electronic energies were off by a mean 2% (0.16 eV) in r²SCAN+rVV10, 8% in RPBE, 5% in rev-vdW-DF2 and 2% in HSE06. Against four of tungsten's fluorides, which also lack spin–orbit coupling, r²SCAN+rVV10 overbound by a mean 7% (0.9 eV). Removal energies haven't been checked against measurements, and aren't etch rates. They can jump by several eV between coverages, with how well the hole heals. Of about 1,600 whose remaining atoms another calculation also reached, a fifth were over 10% lower with the rest in its lowest known form. RPBE's removal energies can be far below the others'. In one test each on Si, TiN and HfO₂, relaxing the slabs in RPBE at its own volume raised them by 1, 5 and 19% (up to 0.65 eV), which closed under a fifth of that difference. A second search, twice as hard and from another seed, ended over 0.05 eV a cell above or below the first in 3 of 78 plain overlayers, and in 33 of 76 rebuilt layers. Those 33 differed by a median 3% of the mean reaction energy (0.04 eV), and four by over 10%. On the same structures and one k-point, VASP differed from our DFT code by a mean 0.7% in both 173 reaction energies (0.01 eV) and 100 removal energies (0.03 eV).", "lowest_structure_in_r²SCAN+rVV10": "The added atoms lie on the surface, and break none of its back bonds.", "reaction_energies_eV (negative is downhill)": [{"reaction": "H(surface) + HCl(g) → Cl(surface) + H₂(g)", "mean_from_the_starting_surface": {"r²SCAN+rVV10": 0.64, "RPBE": 1.04, "rev-vdW-DF2": 0.58, "HSE06": 0.95}, "methods_on_its_sign": "they agree", "mean_from_1_to_4_in_the_cell": {"r²SCAN+rVV10": 0.65, "RPBE": 1.06, "rev-vdW-DF2": 0.59, "HSE06": 0.97}}, {"reaction": "H(surface) + 1/2 Cl₂(g) → Cl(surface) + 1/2 H₂(g)", "mean_from_the_starting_surface": {"r²SCAN+rVV10": -0.32, "RPBE": 0.14, "rev-vdW-DF2": -0.28, "HSE06": -0.03}, "methods_on_its_sign": "they disagree, though the two with dispersion agree"}], "taking_off_an_atom": {"about": "The energy to take one atom of the surface into the gas, alone or with ligands from within 5 Å. PET-MAD-S ranked up to 12 unlike atoms that have enough within that reach, mostly with only their own and the nearest others, and DFT relaxed what the easiest of those left behind. That had no further search, so each value is an upper bound on its reaction's energy in this cell. A lone atom was taken from a modified site. Bonds and moves are net changes, since a like atom can drop into the hole. Only these products were tried.", "from_this_surface": [{"leaves_as": "CCl(g)", "its_unpaired_electrons_in_r²SCAN+rVV10": 1, "energy_eV": {"r²SCAN+rVV10": 9.93, "RPBE": 8.63, "rev-vdW-DF2": 9.89, "HSE06": 10.02}, "methods_on_the_sign": "they agree", "bonds_cut": {"C–C": 3}, "its_ligands": "It had 1 of its 1 ligand already.", "atoms_tried": 4, "largest_move_of_the_rest_Å": 0.12}, {"leaves_as": "CCl₂(g)", "its_unpaired_electrons_in_r²SCAN+rVV10": 0, "energy_eV": {"r²SCAN+rVV10": 10.1, "RPBE": 8.21, "rev-vdW-DF2": 9.9, "HSE06": 10.04}, "methods_on_the_sign": "they agree", "bonds_cut": {"C–Cl": 1, "C–C": 3}, "its_ligands": "It had 1 of its 2 ligands, and took 1 from other atoms.", "atoms_tried": 4, "largest_move_of_the_rest_Å": 0.12}, {"leaves_as": "CCl₄(g)", "its_unpaired_electrons_in_r²SCAN+rVV10": 0, "energy_eV": {"r²SCAN+rVV10": 11.82, "RPBE": 9.41, "rev-vdW-DF2": 11.77, "HSE06": 11.29}, "methods_on_the_sign": "they agree", "bonds_cut": {"C–Cl": 4, "C–C": 3, "C–H": 1}, "net_bonds_gained_by_the_rest": {"C–H": 1}, "its_ligands": "It had none of its 4 ligands, and took 4 from other atoms.", "atoms_tried": 2, "largest_move_of_the_rest_Å": 1.29}], "from_the_starting_surface": [{"leaves_as": "CH(g)", "its_unpaired_electrons_in_r²SCAN+rVV10": 1, "energy_eV": {"r²SCAN+rVV10": 11.48, "RPBE": 10.68, "rev-vdW-DF2": 11.51, "HSE06": 11.79}, "methods_on_the_sign": "they agree", "bonds_cut": {"C–C": 3}, "its_ligands": "It had 1 of its 1 ligand already.", "atoms_tried": 2, "largest_move_of_the_rest_Å": 0.11}]}, "the_modified_layer": {"about": "All in r²SCAN+rVV10, as means over each group. For the surface's own atoms, two numbers are the values before and after the modification. Bonds are judged by distance. A back bond joins two of the starting surface's atoms, other than H and terminal groups, and counts as broken once it's 25% longer or another atom has gone into it. ICOHP (more negative for a stronger covalent bond, and not a bond energy) and the bond order ICOBI come from our DFT code's own, still provisional projection, and compare only between bonds of the same elements. Bader's charges are left out where their basins are in doubt. Löwdin's depend on the projection, and show only trends.", "added_atoms": [{"atoms": "4 Cl, bonded to 1 C", "height_over_those_Å": 1.85, "Bader_charge_e": -0.31, "Löwdin_charge_e": -0.11, "Cl–C": {"length_Å": 1.853, "ICOHP_eV": -6.94, "ICOBI": 0.89}}], "lowest_and_highest_added_atom_over_the_starting_top_Å": [0.75, 0.75], "mean_distance_to_the_nearest_like_added_atom_Å": {"Cl": 4.36}, "the_surface's_atoms": [{"atoms": "4 C, bonded to 1 Cl of the added atoms", "rise_Å": 0.0, "Bader_charge_e": [0.02, 0.09], "change_of_Löwdin_charge_e": 0.2, "back_bonds_an_atom": {"before": 3.0, "kept": 3.0}, "kept_back_bonds": {"to": "C", "length_Å": [1.532, 1.534], "ICOHP_eV": [-10.78, -10.88], "ICOBI": [0.967, 0.963]}}], "broken_back_bonds_in_the_cell": 0}, "levels_eV": {"about": "The edges are the highest filled and lowest empty levels on the mesh, from the vacuum over the top face. The whole slab's are often states of its untreated back, so the upper half's take only levels with a third or more of their weight above about the starting slab's middle, and can jump by 1 eV or more as a level crosses that share. They are a thin slab's, which may be surface states, and aren't the bulk's ionisation energy or electron affinity.", "edges": {"r²SCAN+rVV10": {"before": {"whole_slab": [-3.81, -0.7], "upper_half": [-3.81, -0.7]}, "after": {"whole_slab": [-5.34, -2.13], "upper_half": [-5.34, -1.35]}}, "HSE06": {"before": {"whole_slab": [-4.24, -0.72], "upper_half": [-4.24, -0.72]}, "after": {"whole_slab": [-5.82, -2.21], "upper_half": [-5.82, -1.11]}}}, "rise_of_the_vacuum_level_over_the_held_atoms'_potential": {"r²SCAN+rVV10": 1.54, "RPBE": 1.49, "rev-vdW-DF2": 1.41, "HSE06": 1.58}}, "other_structures": {"others_that_r²SCAN+rVV10_relaxed_to_within_0.01_to_0.2_eV_a_cell": 0}, "structure": {"about": "Relaxed in r²SCAN+rVV10, in Cartesian Å, and without its 48 deepest atoms.", "cell": [[10.062, 0.0, 0.0], [-5.031, 8.714, 0.0], [0.0, 0.0, 26.0]], "added": ["Cl 6.29 0.73 9.55", "Cl 1.26 0.73 9.55", "Cl 6.29 5.09 9.55", "Cl 1.26 5.09 9.55"], "others": ["H -0.02 7.26 8.80", "H 2.54 2.90 8.80", "H 5.01 2.90 8.80", "H 2.54 7.26 8.80", "H 5.01 7.26 8.80", "H 7.57 2.90 8.80", "H -2.49 7.26 8.80", "H -0.02 2.90 8.80", "H 3.77 5.08 8.79", "H 3.77 0.72 8.79", "H -1.26 5.08 8.79", "H 8.80 0.72 8.79", "C 5.02 7.26 7.70", "C -0.01 7.26 7.70", "C 2.52 2.91 7.70", "C 2.52 7.26 7.70", "C 5.02 2.91 7.70", "C 7.55 2.91 7.70", "C -2.51 7.26 7.70", "C -0.01 2.91 7.70", "C 3.77 0.72 7.70", "C 3.77 5.08 7.70", "C 8.80 0.72 7.70", "C -1.26 5.08 7.70", "C 6.29 0.73 7.70", "C 6.29 5.08 7.70", "C 1.26 0.73 7.70", "C 1.26 5.08 7.70", "C 1.26 7.98 7.22", "C 6.29 3.63 7.22", "C -3.77 7.98 7.22", "C 1.26 3.63 7.22", "C 2.52 5.81 7.22", "C 5.03 1.45 7.22", "C 5.03 5.81 7.22", "C 7.55 1.45 7.22", "C -2.51 5.81 7.22", "C 0.00 1.45 7.22", "C 0.00 5.81 7.22", "C 2.52 1.45 7.22", "C 3.77 3.63 7.20", "C 3.77 7.99 7.20", "C -1.26 3.63 7.20", "C -1.26 7.99 7.20", "C 1.26 3.63 5.67", "C 1.26 7.99 5.67", "C 6.29 3.63 5.67", "C -3.77 7.99 5.67", "C 0.00 5.81 5.67", "C 2.51 1.45 5.67", "C 2.51 5.81 5.67", "C 5.03 1.45 5.67", "C 5.03 5.81 5.67", "C 7.54 1.45 5.67", "C -2.52 5.81 5.67", "C 0.00 1.45 5.67", "C -1.26 7.99 5.66", "C 3.77 3.63 5.66", "C 3.77 7.99 5.66", "C -1.26 3.63 5.66", "C 3.77 2.18 5.16", "C 3.77 6.54 5.16", "C -1.26 2.18 5.16", "C -1.26 6.54 5.16", "C 1.26 6.54 5.16", "C -3.77 6.54 5.16", "C 6.29 2.18 5.16", "C 1.26 2.18 5.16", "C 0.00 8.71 5.15", "C 2.52 4.36 5.15", "C 2.52 8.71 5.15", "C 5.03 4.36 5.15", "C -5.03 8.71 5.15", "C 7.55 4.36 5.15", "C -2.52 8.71 5.15", "C 0.00 4.36 5.15"]}, "run_times": ["r²SCAN+rVV10 relaxation of the starting surface in our DFT code, with other functionals' single points (128 atoms): 671 s on 16 vCPUs (AMD EPYC 9755).", "r²SCAN+rVV10 relaxations of a gas in our DFT code, with other functionals' single points, 7 runs (2 to 5 atoms): 29 to 1,543 s each on 8 vCPUs (AMD EPYC, Intel Xeon).", "relaxations with the treatment undone, on the learned potential PET-MAD-S (1.6): 174 s on 16 vCPUs (AMD EPYC 9755).", "r²SCAN+rVV10 relaxations of the surfaces that products leave behind, in our DFT code, with other functionals' single points, 2 runs (126 atoms): 3,069 to 10,443 s each on 16 vCPUs (Intel Xeon, Intel Xeon 6975P-C).", "HSE06 single points in our DFT code, from r²SCAN+rVV10's states, 2 runs (128 atoms): 67 to 92 s each on one H100.", "a look for atoms to remove, on the learned potential PET-MAD-S (1.6), 2 runs: 102 to 130 s each on 16 vCPUs (AMD EPYC 9755).", "basin hopping on the learned potentials PET-MAD-XS and PET-MAD-S (1.6), 2 runs (128 atoms): 1,128 to 1,355 s each on 16 vCPUs (AMD EPYC, Intel Xeon).", "r²SCAN+rVV10 relaxations of a coverage's candidates in our DFT code, with other functionals' single points (128 atoms): 998 s on 16 vCPUs (AMD EPYC 9755).", "relaxations with a learned potential, and not DFT, 2 runs (128 atoms): 1 s each on one shared H100."]}